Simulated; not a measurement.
{"formula": "Ba3Fe2NbO9", "space_group": "P-3m1", "property": "phonon spectrum", "method": {"name": "harmonic phonons by finite displacements in r²SCAN+U", "program": "The DFT code for the forces and phonopy 4.13 for the interpolation, with our own scripts for the force constants and sums", "known_error": "In our tests on crystals that r²SCAN makes magnetic metals, the highest optical frequency at Γ, without any longitudinal shift, was typically 4% from the measured one and at worst 19% (12 crystals), but it gave a stable ferromagnet (hcp Co) a large imaginary mode in two programs."}, "notes": ["The force constants are from frozen waves at 4 distinct wavevectors, on a superlattice that is at least 11 Å across.", "The electrons are smeared by 0.15 eV, which weakens any anomaly that comes from the Fermi surface.", "The sums over the modes are given whether or not the crystal survives to each temperature, and leave out anharmonicity, thermal expansion, the electrons' part and the spins' part.", "The k-points can move a metal's low modes far: in our tests a denser mesh raised one by half in one metal, and made a large imaginary one real in another.", "An instability that the Fermi surface causes between the calculated wavevectors could be missed, as could a weak one to a uniform strain.", "The Debye temperature is that of a Debye spectrum with the same mean frequency, and can lie far from the usual one, which rests on the sound waves.", "The dispersion's lines are in the reciprocal axes of the conventional cell, and run from Γ up to the wave that doubles the primitive cell. A point with * is interpolated, which is least sure for the lowest branches, and can make a real mode imaginary.", "The remaining notes are on the crystal's structure and ground state.", "r²SCAN+U can choose the wrong magnetic order, or give one to a crystal that really has none."], "caution": "Some of these results are doubtful; see the notes after them.", "structure": {"cell": {"a": 5.689, "c": 6.993}, "sites": [["Ba", "1a", 0, 0, 0], ["Ba", "2d", "1/3", "2/3", 0.3271], ["Fe", "2d", "1/3", "2/3", 0.8389], ["Nb", "1b", 0, 0, 0.5], ["O", "3e", 0.5, 0, 0], ["O", "6i", 0.1656, 0.8344, 0.665]], "relaxed_in": "r²SCAN+U (U = 2.5 eV on Fe)", "starting_structure": "a calculated one from the Alexandria database"}, "values": {"has_imaginary_modes": false, "highest_frequency_cm-1": 753, "optical_frequencies_at_gamma_cm-1": [110, 110, 112, 113, 121, 121, 137, 137, 161, 161, 161, 187, 202, 202, 203, 203, 210, 223, 241, 241, 277, 277, 283, 285, 286, 286, 288, 310, 310, 371, 371, 401, 401, 418, 437, 474, 474, 478, 483, 483, 577, 751], "frequencies_at_zone_boundary_cm-1": {"A": [71, 71, 72, 72, 108, 118, 131, 131, 132, 166, 166, 170, 170, 178, 179, 179, 180, 196, 210, 210, 222, 222, 267, 270, 281, 311, 311, 313, 313, 324, 324, 325, 325, 374, 394, 408, 408, 424, 460, 460, 494, 494, 506, 507, 753], "M": [90, 94, 95, 102, 107, 107, 108, 114, 121, 151, 179, 181, 187, 196, 205, 211, 213, 219, 226, 245, 252, 256, 270, 283, 284, 306, 312, 317, 321, 328, 332, 341, 374, 375, 377, 407, 414, 440, 442, 448, 456, 482, 491, 548, 731], "L": [94, 102, 103, 103, 107, 108, 111, 121, 138, 146, 148, 160, 193, 198, 209, 211, 228, 233, 234, 234, 243, 249, 271, 282, 284, 290, 307, 310, 315, 317, 328, 355, 372, 379, 396, 396, 422, 446, 451, 460, 464, 481, 521, 521, 729]}, "dispersion_cm-1": {"(ζ, 0, 0)": {"ζ = 0": [0, 0, 0, 110, 110, 112, 113, 121, 121, 137, 137, 161, 161, 161, 187, 202, 202, 203, 203, 210, 223, 241, 241, 277, 277, 283, 285, 286, 286, 288, 310, 310, 371, 371, 401, 401, 418, 437, 474, 474, 478, 483, 483, 577, 751], "ζ = 1/4*": [55, 61, 99, 103, 110, 110, 114, 117, 119, 164, 166, 167, 173, 197, 198, 205, 208, 221, 223, 225, 232, 248, 253, 257, 275, 285, 294, 303, 308, 309, 322, 338, 365, 367, 385, 397, 427, 439, 443, 456, 481, 491, 491, 555, 742], "ζ = 1/2": [90, 94, 95, 102, 107, 107, 108, 114, 121, 151, 179, 181, 187, 196, 205, 211, 213, 219, 226, 245, 252, 256, 270, 283, 284, 306, 312, 317, 321, 328, 332, 341, 374, 375, 377, 407, 414, 440, 442, 448, 456, 482, 491, 548, 731]}, "(ζ, ζ, 0)": {"ζ = 0": [0, 0, 0, 110, 110, 112, 113, 121, 121, 137, 137, 161, 161, 161, 187, 202, 202, 203, 203, 210, 223, 241, 241, 277, 277, 283, 285, 286, 286, 288, 310, 310, 371, 371, 401, 401, 418, 437, 474, 474, 478, 483, 483, 577, 751], "ζ = 1/3*": [94, 95, 95, 101, 101, 106, 116, 116, 124, 147, 155, 155, 186, 205, 205, 228, 228, 237, 246, 250, 251, 251, 286, 286, 304, 314, 314, 321, 321, 327, 337, 337, 350, 370, 370, 379, 431, 435, 444, 444, 465, 465, 528, 528, 728], "ζ = 1/2": [90, 94, 95, 102, 107, 107, 108, 114, 121, 151, 179, 181, 187, 196, 205, 211, 213, 219, 226, 245, 252, 256, 270, 283, 284, 306, 312, 317, 321, 328, 332, 341, 374, 375, 377, 407, 414, 440, 442, 448, 456, 482, 491, 548, 731]}, "(0, 0, ζ)": {"ζ = 0": [0, 0, 0, 110, 110, 112, 113, 121, 121, 137, 137, 161, 161, 161, 187, 202, 202, 203, 203, 210, 223, 241, 241, 277, 277, 283, 285, 286, 286, 288, 310, 310, 371, 371, 401, 401, 418, 437, 474, 474, 478, 483, 483, 577, 751], "ζ = 1/4*": [40, 40, 77, 96, 96, 110, 124, 128, 128, 156, 156, 161, 166, 166, 186, 186, 190, 206, 206, 234, 234, 237, 246, 249, 283, 289, 289, 299, 299, 315, 315, 319, 356, 356, 405, 405, 407, 440, 466, 466, 484, 490, 490, 551, 752], "ζ = 1/2": [71, 71, 72, 72, 108, 118, 131, 131, 132, 166, 166, 170, 170, 178, 179, 179, 180, 196, 210, 210, 222, 222, 267, 270, 281, 311, 311, 313, 313, 324, 324, 325, 325, 374, 394, 408, 408, 424, 460, 460, 494, 494, 506, 507, 753]}}, "density_of_states": {"bin_width_cm-1": 40, "percent_of_modes": [0, 2, 15, 5, 10, 12, 10, 11, 7, 6, 5, 7, 4, 2, 0, 0, 0, 0, 2]}, "mean_frequency_cm-1": 281, "mean_frequency_by_element_cm-1": {"Ba": 118, "Fe": 231, "Nb": 241, "O": 351}, "debye_temperature_of_the_mean_frequency_K": 539, "widest_gap_cm-1": 150, "branch_groups": [{"branches": 44, "range_cm-1": [0, 577], "kinetic_energy_percent": {"O": 59, "Ba": 20, "Fe": 14}}, {"branches": 1, "range_cm-1": [727, 753], "kinetic_energy_percent": {"O": 99}}], "zero_point_energy_meV_per_atom": 52.3, "vibrational_free_energy_meV_per_atom": {"50 K": 52, "100 K": 50, "200 K": 39, "298 K": 20, "600 K": -79, "1000 K": -268}, "vibrational_entropy_J_per_K_mol_atoms": {"50 K": 1.3, "100 K": 5.7, "200 K": 15.3, "298 K": 23.0, "600 K": 38.9, "1000 K": 51.3}, "isochoric_heat_capacity_J_per_K_mol_atoms": {"50 K": 3.4, "100 K": 9.8, "200 K": 17.7, "298 K": 21.0, "600 K": 23.8, "1000 K": 24.5}, "isochoric_specific_heat_at_298_K_J_per_g_K": 0.414, "mean_on_site_force_constant_N_per_m": {"Ba": 126, "Fe": 197, "Nb": 372, "O": 132}, "rms_displacement_along_one_axis_at_298_K_Å": {"Ba": 0.07, "Fe": 0.064, "Nb": 0.054, "O": 0.083}, "rms_displacement_along_one_axis_at_0_K_Å": {"Ba": 0.034, "Fe": 0.039, "Nb": 0.03, "O": 0.059}, "rms_displacement_by_axis_at_298_K_Å": {"Ba": {"c": 0.07, "perpendicular to c": 0.07}, "Fe": {"c": 0.064, "perpendicular to c": 0.064}, "Nb": {"c": 0.054, "perpendicular to c": 0.054}, "O": {"c": 0.081, "perpendicular to c": 0.083}}}, "ground_state": {"method": "r²SCAN+U", "program": "dft", "energy_above_hull_meV_per_atom": 24, "magnetic_order": "ferromagnetic", "kind_of_order_is_decided_in_this_method": false}, "notes_on_the_results": {"notes": ["The zone's boundary is listed only where a wave doubles the cell. The softest mode there has 65% of its kinetic energy on Ba, 16% on Nb and 15% on O, and moves the atoms mostly perpendicular to c. Ba moves furthest.", "It's calculated as a metal, without LO–TO splitting, so if the real crystal has a gap, the top of each band of modes may be too low.", "The forces are those of its calculated ferromagnetic order at 0 K.", "The remaining notes are on the crystal's structure and ground state.", "The magnetic order is undecided, since the lowest states are too close to rank with confidence.", "The Fe ions lie on a symmetry axis and, by a rough count from the net moment, may have their d level partly filled, and no run started from a Jahn–Teller distortion that alternates from ion to ion. So r²SCAN+U could have missed a gap that needs such a distortion, or an order of the orbitals or charges.", "The crystal comes out as a metal with its U, which suits insulators: a U favours moments, and an order of charges or orbitals that would open a gap can be missed."]}, "run_times": {"this_property": ["r²SCAN+U single point, 57 runs (spin-polarised): from 13 s (15 atoms, 288 k-points) to 1.8 min (30 atoms, 144 k-points) on 16 vCPUs (AMD EPYC), summing to 66 min.", "phonopy, phonon spectrum and thermal properties from given force constants (15 atoms): 2 s on 4 vCPUs (AMD EPYC).", "phonopy, phonon density of states from given force constants (15 atoms): 2 s on 4 vCPUs (AMD EPYC).", "phonopy, phonon dispersion from given force constants (15 atoms): 2 s on 4 vCPUs (AMD EPYC).", "Together these used 18 vCPU-hours."]}}